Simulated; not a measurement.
{"material": "amorphous Ge₅₀Ta₅₀ oxide", "nominal_atomic_percent": {"Ge": 15.38, "O": 69.23, "Ta": 15.38}, "how_its_cells_were_made": "The learned potential PET-MAD-S 1.6 cooled 6 melts of about 104 atoms (starting temperature 3900 to 4300 K) at 85 to 94 K/ps, with its pressure corrected to DFT's, to 45% of their starting temperature, and then to 300 K in a few ps. VASP, in r²SCAN+rVV10 without spin, then relaxed each glass's atoms and volume at 0 K. Springs kept the hot anions from pairing. So fast a quench leaves more disorder than a real glass has, and the composition may really crystallise or unmix.", "cell": "Number 3 of 6. One cell's values scatter about the glass's.", "atoms_in_the_cell": {"Ge": 16, "O": 72, "Ta": 16}, "structure": {"method": "A learned potential's quench, last relaxed in r²SCAN+rVV10 by our DFT code.", "cubic_cell_side_angstrom": 11.359, "positions_angstrom": {"Ge": [[10.02, 4.34, 4.74], [8.78, 2.8, 0.49], [7.2, 4.47, 3.6], [1.56, 3.01, 4.0], [2.87, 5.72, 5.87], [1.22, 10.33, 1.19], [0.47, 7.09, 4.25], [10.77, 10.74, 8.51], [2.56, 7.85, 8.06], [11.13, 7.55, 1.16], [11.09, 4.76, 0.03], [3.61, 10.59, 6.43], [8.25, 8.02, 2.86], [6.38, 9.88, 1.31], [3.94, 6.14, 10.16], [8.41, 1.51, 8.98]], "O": [[7.14, 0.2, 8.59], [11.16, 11.14, 1.75], [3.15, 9.03, 6.95], [0.11, 3.92, 9.91], [6.24, 8.82, 8.77], [11.11, 3.01, 4.32], [1.02, 10.92, 9.15], [5.18, 8.25, 4.43], [10.73, 5.72, 7.94], [3.7, 4.61, 9.43], [8.93, 4.36, 3.39], [8.91, 3.39, 8.74], [7.18, 8.35, 1.51], [6.19, 5.02, 2.29], [3.05, 7.59, 9.72], [4.13, 3.03, 7.41], [6.04, 10.26, 11.03], [3.36, 6.04, 0.44], [6.36, 2.35, 6.11], [5.29, 1.45, 2.0], [9.7, 8.17, 6.56], [9.37, 3.97, 6.33], [8.62, 9.3, 3.94], [10.95, 10.57, 6.81], [9.37, 4.43, 0.22], [5.67, 6.5, 10.06], [5.28, 10.91, 7.06], [10.01, 0.8, 9.14], [4.65, 0.99, 9.71], [2.53, 2.17, 9.2], [2.25, 11.3, 0.15], [0.48, 8.94, 0.41], [6.26, 2.96, 3.68], [7.47, 6.77, 3.84], [6.87, 5.19, 7.89], [7.43, 2.79, 1.57], [11.08, 6.51, 11.12], [1.94, 7.07, 5.18], [8.36, 1.7, 7.15], [3.38, 6.46, 7.38], [8.32, 10.62, 6.15], [9.66, 7.38, 2.07], [3.74, 10.13, 9.26], [4.82, 9.72, 2.08], [1.95, 4.71, 3.84], [10.19, 2.16, 1.27], [8.83, 1.52, 3.48], [8.04, 1.76, 10.67], [6.42, 0.27, 4.57], [0.42, 2.62, 7.46], [6.5, 7.41, 6.73], [6.42, 2.86, 8.65], [0.83, 6.86, 2.48], [11.24, 8.68, 4.41], [2.75, 0.51, 7.28], [0.83, 7.95, 8.05], [1.03, 4.59, 1.19], [8.6, 7.07, 9.06], [7.43, 11.1, 1.89], [1.97, 4.36, 6.48], [1.23, 1.84, 2.75], [3.53, 10.36, 4.71], [2.13, 9.65, 2.5], [7.02, 4.87, 5.37], [10.74, 5.9, 4.89], [10.08, 9.28, 9.17], [4.45, 5.6, 5.1], [3.65, 3.96, 2.13], [5.21, 3.36, 11.15], [2.42, 2.1, 5.2], [10.66, 11.35, 4.34], [3.35, 7.13, 2.85]], "Ta": [[2.37, 2.53, 7.08], [9.97, 9.88, 5.28], [10.3, 7.65, 8.17], [2.55, 5.52, 2.04], [6.82, 6.95, 8.62], [5.36, 3.3, 1.65], [5.63, 10.5, 9.25], [7.02, 1.22, 3.05], [10.65, 3.9, 8.21], [4.67, 2.91, 9.31], [2.64, 0.28, 9.66], [6.94, 0.47, 6.4], [3.7, 8.98, 3.34], [10.73, 1.25, 2.87], [7.43, 3.59, 7.01], [5.99, 6.74, 5.12]]}}, "density": {"method": "The volume that VASP's r²SCAN+rVV10 gave after the learned potential's quench.", "known_error": "It was 4% from the measured density (root mean square) in 45 oxide glasses and dense films.", "g_per_cm3": 5.9}, "thermal_conductivity": {"method": "Calculated by the harmonic theory of Allen and Feldman, in r²SCAN+rVV10 without spin, by our plane-wave PAW DFT code. That relaxed the cell's atoms again at its volume, to 0.003 eV/Å, and found its force constants by perturbation theory, at 500 eV and Γ. They were interpolated to 4×4×4 wavevectors, with the long-ranged forces of the Born charges. A mode's diffusivity sums its couplings to the others by the heat flux, and we gave that sum's delta function a Gaussian's standard deviation of 1.1 meV, which is four spacings of the lower half of the modes. The modes have Bose–Einstein statistics, and the structure is frozen at every temperature. Anharmonicity, the long free paths of sound waves, any electrons' heat and a film's interfaces are left out.", "known_error": "It usually reads low, and it failed its check on films. For about 55 bulk oxide glasses at room temperature, it gave a median 0.8 of the measured value, and 0.65 to 1.1 for eight in ten. About a quarter of those were measured as diffusivities, which we multiplied by our own heat capacities. For 19 oxide and nitride films the median was 0.8 too, but that range was 0.5 to 1.6, and it predicted the changes between one laboratory's films no better than assuming none. In–Zn and In–Ga–Zn oxides read 0.45 to 0.75, and no oxide of Hf or Zr could be checked. Other temperatures are nearly unchecked, and the cold values can be much lower still, as Si₃N₄'s was at 100 K.", "at_300_k_w_per_m_k": 0.65, "along_x_y_and_z_at_300_k_w_per_m_k": [0.634, 0.652, 0.663], "by_temperature_w_per_m_k": {"100 K": 0.373, "150 K": 0.484, "200 K": 0.558, "250 K": 0.61, "300 K": 0.65, "400 K": 0.702, "500 K": 0.734, "600 K": 0.754}}, "dielectric_response": {"method": "Perturbation theory in r²SCAN+rVV10 by our DFT code, on a shifted 2×2×2 mesh, with the ions' part from the harmonic modes at Γ. One soft mode can dominate that part in a cell.", "known_error": "These weren't themselves checked against measurements. In 356 oxide cells both constants were a median 2% above those of a method in VASP, whose static constant erred by about 25% against measured oxides. That one was 1.6 to 1.8 times too high for five of nine films with much La or Zr, and only 0.4 to 0.6 of the four highest measured constants, those of Nb₂O₅, SrTa₂O₆, LaLuO₃ and a bismuth borate.", "electronic_dielectric_constant": 3.6, "static_dielectric_constant": 12.3, "mean_born_charges_e": {"Ge": 3.8, "O": -2.17, "Ta": 5.96}}, "run_times": ["r²SCAN+rVV10 relaxation, perturbation theory with a field and Allen–Feldman sums in our DFT code (104 atoms): 618 s on 16 vCPUs (AMD EPYC)."]}